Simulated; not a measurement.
{"formula": "Sb2Te3", "space_group": "C2/m", "property": "Seebeck coefficient against doping and temperature", "of": {"carriers": "holes"}, "method": {"name": "Boltzmann equation at a constant relaxation time, on HSE06's bands with spin–orbit coupling, as our own script fitted them to its levels and r²SCAN's", "program": "The DFT code and BoltzTraP2 26.3.1", "known_error": "In our tests on 16 doped crystals with gaps under 1 eV in r²SCAN, it missed 66 measured coefficients by 20 μV/K in the median, and nine in ten by under 70. Our checks add no k-points between the lines that a note describes, so a value can occasionally be off by several times what they show, above all where many bands cross near an edge, as in a supercell."}, "notes": ["The undoped values hang on the gap, and the coefficient above all on the assumption that electrons and holes have the same relaxation time. At 300 K they hold only for a perfect crystal, since a real one's defects can outnumber so few carriers.", "Each mass is that of one parabolic band with as many holes and the same conductivity or Seebeck coefficient. Those are of the holes alone, and count the undoped crystal's own among them.", "The values without an axis are for grains of all orientations side by side. In so low a symmetry the axes are the conductivity's principal ones, which are found anew at each doping and temperature.", "While one sign of carrier conducts, the coefficient depends on how the relaxation time changes with energy, and not on its length. The second set of values has scattering in proportion to the density of states, which in doped crystals missed measurements by more, nearly always falling short, and sometimes had the wrong sign.", "Doping only moves the Fermi level in the static crystal's bands, which is crude at 10²¹ per cm³. Phonon drag and polarons are left out, and whether the crystal can be so doped or so heated isn't calculated.", "The remaining notes are on the crystal's structure and ground state.", "The ground state's two gaps alone don't show whether spin–orbit coupling has inverted the bands.", "Without spin–orbit coupling, a narrow gap in r²SCAN+rVV10 of a compound of Sb, Te, Hg or Tl can be too wide as well as too narrow.", "With spin–orbit coupling a gap in r²SCAN+rVV10 is usually too narrow, unless the bands are inverted, so it needn't be nearer the real one than the gap without."], "caution": "Some of these results are doubtful; see the notes after them.", "structure": {"cell": {"a": 15.457, "b": 4.247, "c": 10.175, "beta": 95.4}, "sites": [["Sb", "4i", 0.0185, 0, 0.2855], ["Sb", "4i", 0.2352, 0, 0.6837], ["Te", "4i", 0.1698, 0, 0.1454], ["Te", "4i", 0.3638, 0, 0.5035], ["Te", "4i", 0.427, 0, 0.1381]], "relaxed_in": "r²SCAN+rVV10", "starting_structure": "a calculated one from the Materials Project"}, "values": {"net_doping_per_cm3": [1e+18, 1e+19, 1e+20, 1e+21], "seebeck_coefficient_microvolt_per_K": {"300 K": [366, 184, 86, 28], "600 K": [270, 310, 162, 61], "900 K": [-14, 207, 220, 89]}, "seebeck_coefficient_with_scattering_by_density_of_states_microvolt_per_K": {"300 K": [304, 120, -21, 7], "600 K": [209, 206, 40, 4], "900 K": [-33, 118, 95, 7]}, "seebeck_coefficient_by_axis_microvolt_per_K": {"best conducting": {"300 K": [365, 182, 84, 19], "600 K": [286, 304, 155, 48], "900 K": [7, 215, 210, 78]}, "second": {"300 K": [367, 183, 78, 22], "600 K": [337, 301, 148, 54], "900 K": [-9, 252, 206, 83]}, "third": {"300 K": [381, 205, 162, 55], "600 K": [-27, 396, 260, 94], "900 K": [-72, 82, 298, 120]}}, "conductivity_over_relaxation_time_1e18_per_ohm_m_s": {"300 K": [0.19, 1.8, 11, 45], "600 K": [0.19, 1.2, 8.9, 44], "900 K": [0.99, 1.2, 7.0, 40]}, "conductivity_over_relaxation_time_by_axis_1e18_per_ohm_m_s": {"best conducting": {"300 K": [0.3, 2.8, 18, 62], "600 K": [0.29, 1.8, 14, 58], "900 K": [1.4, 1.8, 10, 53]}, "second": {"300 K": [0.24, 2.3, 14, 42], "600 K": [0.22, 1.5, 11, 42], "900 K": [0.97, 1.3, 7.9, 39]}, "third": {"300 K": [0.024, 0.24, 2.3, 33], "600 K": [0.066, 0.26, 2.6, 31], "900 K": [0.6, 0.57, 2.8, 28]}}, "undoped_seebeck_coefficient_microvolt_per_K": {"300 K": -25, "600 K": -37, "900 K": -46}, "undoped_seebeck_coefficient_with_scattering_by_density_of_states_microvolt_per_K": {"300 K": null, "600 K": -25, "900 K": -55}, "undoped_seebeck_coefficient_by_axis_microvolt_per_K": {"best conducting": {"300 K": 21, "600 K": -5, "900 K": -24}, "second": {"300 K": null, "600 K": 13, "900 K": -62}, "third": {"300 K": -529, "600 K": -222, "900 K": -72}}, "undoped_conductivity_over_relaxation_time_1e18_per_ohm_m_s": {"300 K": 0.0012, "600 K": 0.15, "900 K": 1.0}, "undoped_conductivity_over_relaxation_time_by_axis_1e18_per_ohm_m_s": {"best conducting": {"300 K": 0.0019, "600 K": 0.22, "900 K": 1.4}, "second": {"300 K": 0.0013, "600 K": 0.16, "900 K": 0.98}, "third": {"300 K": 0.00051, "600 K": 0.082, "900 K": 0.61}}, "undoped_carriers_of_each_sign_per_cm3": {"300 K": 3200000000000000.0, "600 K": 5.8e+17, "900 K": 5.3e+18}, "fermi_level_below_the_valence_band_top_eV": {"300 K": [-0.04, 0.03, 0.14, 0.33], "600 K": [-0.15, -0.04, 0.1, 0.32], "900 K": [-0.2, -0.14, 0.04, 0.3]}, "conductivity_mass_in_electron_masses": {"300 K": [0.15, 0.16, 0.25, 0.62], "600 K": [0.23, 0.24, 0.32, 0.65], "900 K": [0.35, 0.35, 0.41, 0.7]}, "seebeck_mass_in_electron_masses": {"300 K": [0.37, 0.39, 0.65, 0.95], "600 K": [0.55, 0.57, 0.74, 1.0], "900 K": [0.75, 0.76, 0.84, 1.1]}, "highest_power_factor_over_relaxation_time_1e10_W_per_m_K2_s": {"300 K": 10, "600 K": 25, "900 K": 40}, "doping_at_that_power_factor_per_cm3": {"300 K": 2e+20, "600 K": 2e+20, "900 K": 3e+20}, "seebeck_coefficient_at_that_power_factor_microvolt_per_K": {"300 K": 73, "600 K": 125, "900 K": 149}, "with_a_coefficient_of_at_least_100_microvolt_per_K": {"highest_power_factor_over_relaxation_time_1e10_W_per_m_K2_s": {"300 K": 7.1}, "doping_at_that_power_factor_per_cm3": {"300 K": 5e+19}, "seebeck_coefficient_at_that_power_factor_microvolt_per_K": {"300 K": 100}}, "gap_of_these_bands_eV": 0.38}, "ground_state": {"method": "r²SCAN+rVV10", "program": "dft", "energy_above_hull_meV_per_atom": null, "magnetic_order": "none"}, "notes_on_the_results": {"notes": ["The bands are r²SCAN's, corrected by a fit to HSE06's own levels at 36 k-points. Near the edges the fit misses a point that is left out of it by about 6 meV, on average.", "The bands have a gap of 0.38 eV, against a gap of 0.24 eV in r²SCAN with spin–orbit coupling. HSE06 was made self-consistent on a thin k-mesh, which can widen a narrow gap by about 0.05 eV.", "Within 0.3 eV of their top, the valence bands have maxima at a point near k = (0.5, 0, −0.03) (2 valleys) and at a point near k = (0, 0.19, 0.5) (2 valleys, 0.14 eV lower). Here k is in the reciprocal axes of the conventional cell. Valleys with a barrier of under 15 meV between them count as one. Where two bands cross, the interpolation can make the crossing look like a valley.", "The sums count the calculated bands' states within 1.2 eV of the band edges, with BoltzTraP2's limit on the Fermi function's argument (fd._FD_XMAX) set to 60. For the second set, our script finds the mean squared velocity at each energy in bins of 0.005 meV, on up to eight randomly shifted k-meshes.", "BoltzTraP2 interpolated the bands from 2,217 k-points that symmetry leaves distinct, and misses further points near the edges by about 1 meV. The crystal's lattice planes lie up to 10.1 Å apart, so each k-point near a band edge was put on a line of 12 across the zone, at right angles to those planes. As a check, the sums were repeated with lines of half as many, and with a Fourier series that is smoother from one line to the next, each time with other random shifts. That changes the given tables of Seebeck coefficients and conductivities by 4% or less, with a coefficient's size taken as at least 86 μV/K and at most 500. Any that it changes by over 5%, or doesn't give, is null, as is an axis's coefficient wherever its conductivity is. So is any mass or power factor that rests on one, or itself changes by over 10%, or whose best doping isn't settled.", "The undoped crystal's own electrons and holes change the coefficient by 10 μV/K or more up to 10¹⁸ per cm³ at 600 K and up to 10¹⁹ at 900 K, and the second set's often at heavier doping and lower temperature too. Those values, of which some even have their sign reversed, hang on the gap, and on giving electrons and holes the same relaxation time.", "The highest power factor is sought among the dopings of 10¹⁷ to 10²¹ per cm³ that give the coefficient the carriers' own sign, and leave the Fermi level within 0.5 eV of the gap. At 300 K its coefficient is under 100 μV/K in size, so the carriers' own conduction of heat would leave a poor thermoelectric."]}, "run_times": {"this_property": ["r²SCAN single point, 2 runs (10 atoms): 9 s (36 k-points) and 16 s (120 k-points) on 4 vCPUs (AMD EPYC).", "r²SCAN single point with band energies, 4 runs (10 atoms, 81 k-points): from 7 s (bands at 68 k-points) to 13 s (bands at 132 k-points) on 16 vCPUs (AMD EPYC), summing to 39 s.", "r²SCAN single point with band energies, 2 runs (10 atoms, 81 k-points): 13 s (bands at 10 k-points) and 18 s (bands at 30 k-points) on 4 vCPUs (AMD EPYC).", "r²SCAN+SOC single point with band energies, 28 runs (10 atoms, 60 k-points): from 14 s (bands at 6 k-points) to 4.2 min (bands at 90 k-points) on 16 vCPUs, summing to 35 min.", "Gaussian-process model of a hybrid's correction to the bands, 3 runs: 2 s each on 4 vCPUs (AMD EPYC), summing to 6 s.", "HSE06+SOC single point with band energies, 3 runs (10 atoms, 15 k-points, light settings): from 65 s (bands at 9 k-points) to 90 s (bands at 12 k-points) on 32 vCPUs (AMD EPYC), summing to 3.9 min.", "BoltzTraP2, band interpolation and Boltzmann transport, 3 runs (10 atoms, 9 bands): from 70 s to 2.7 min (both of those: 2,217 irreducible k-points) on 4 vCPUs (AMD EPYC), summing to 5.7 min.", "BoltzTraP2, band interpolation and search for valleys (10 atoms, 9 bands, 700 irreducible k-points): 42 s on 4 vCPUs (AMD EPYC).", "Together these used 12 vCPU-hours."]}}